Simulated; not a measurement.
{"formula": "MnRh4Ga5", "space_group": "P4/mmm", "property": "magnetocrystalline anisotropy and orbital moments", "method": {"name": "r²SCAN with spin–orbit coupling, in the projected form, by second variation, summed by tetrahedra", "program": "dft", "known_error": "On 20 ferromagnetic metals in our tests, given their measured structures and orders, it had the measured easy direction for 16 and the anisotropy constant within a factor of two for 10, but another order can reverse its sign. r²SCAN has no unique form for spins that can tilt. On 60 random magnets with small cells, in the DFT code but with smearing, older PAW data and coarser k-meshes, the spin–orbit part in its multicollinear form, which we trust less, differed from the projected form's by a median of 21%, and had the other sign for 6. In the projected form, second variation came within 10% of self-consistent runs for 56 of the 58 of those that had both."}, "notes": ["The anisotropy field is 2K/M, the magnetic hardness is √(K/μ₀M²), and the bound on the energy product is for a coercivity as large as that field.", "The anisotropy is for 0 K, and includes the dipolar energy. We haven't tested the orbital moments against measurements.", "An element's sites are numbered as they come in the structure.", "The remaining notes are on the crystal's structure and ground state.", "r²SCAN can give a metal moments that are too large, or that the real one lacks, and can choose the wrong order."], "caution": "The crystal's structure or ground state is in some doubt; see the notes after the results.", "structure": {"cell": {"a": 2.966, "c": 15.515}, "sites": [["Mn", "1a", 0, 0, 0], ["Rh", "2g", 0, 0, 0.2062], ["Rh", "2g", 0, 0, 0.4025], ["Ga", "1d", 0.5, 0.5, 0.5], ["Ga", "2h", 0.5, 0.5, 0.1048], ["Ga", "2h", 0.5, 0.5, 0.3025]], "relaxed_in": "r²SCAN", "starting_structure": "a calculated one from the Alexandria database"}, "values": {"anisotropy_constant_MJ_per_m3": 0.79, "anisotropy_energy_meV_per_magnetic_atom": 0.68, "easy_axis": "c", "direction_is_clear_of_the_k_point_error": true, "anisotropy_field_T": 8.3, "magnetic_hardness_parameter": 4.14, "bound_on_the_energy_product_kJ_per_m3": 12, "spin_magnetisation_T": 0.24, "orbital_moments_μB": {"spins along c": {"Mn": 0.027, "Rh1": 0.008}, "spins along a": {"Mn": 0.007, "Rh1": 0.007}}}, "ground_state": {"method": "r²SCAN", "program": "dft", "energy_above_hull_meV_per_atom": 38, "magnetic_order": "ferromagnetic", "kind_of_order_is_decided_in_this_method": false}, "notes_on_the_results": {"notes": ["Spin–orbit coupling is added to the collinear state by second variation. In r²SCAN the spin moments within atomic spheres are Mn 3.29, Rh1 −0.15, Ga2 −0.08 μB.", "The easy axis is c. Spins at right angles to it, along a, cost 0.68 meV per magnetic atom more, so K = 0.79 MJ/m³, to within about 0.03 from the k-points and how they are summed.", "In meV per magnetic atom, the energy along a less that along c is made of +0.80 from spin–orbit coupling in second variation with smearing, +0.00 from removing the smearing and −0.12 from the dipolar fields between the atoms (without a sample's shape). Half the change in each element's spin–orbit energy is Mn +0.20, Rh +0.53, Ga +0.04. That splits what two elements cause together equally between them, and would add up to the first part if second order were exact.", "Orbital moments are means over a site's atoms, projected on orthogonalised (Löwdin) atomic orbitals, in second variation, and positive where parallel to the atom's spin.", "The dipolar part is summed over the spin density of the run without spin–orbit coupling. It leaves out each atom's field on itself, taking an atom to be all the points that lie nearest to it.", "In its projected form, r²SCAN sees the spin density only along the direction that is being tested, so a tilt of the spins away from that direction has no exchange field.", "The finest k-mesh has 4,056 points. The directions' energies are summed on it by tetrahedra, which have no smearing but converge more slowly with the k-mesh. The density, the spin and orbital moments and the elements' shares have a Gaussian smearing of 0.1 eV. The PAW data and the cutoff, of 528 eV, are the defaults of the DFT code.", "The remaining notes are on the crystal's structure and ground state.", "The magnetic order is undecided, since the lowest states are too close to rank with confidence."]}, "run_times": {"this_property": ["r²SCAN single point (10 atoms, 507 k-points, spin-polarised): 26 s on 4 vCPUs (Intel Xeon).", "NumPy and SciPy, dipolar sum over the spin density: 5 s on 4 vCPUs (Intel Xeon).", "r²SCAN single point with force-theorem magnetic anisotropy, continued from the converged state (10 atoms, 507 k-points, 4,056-point k-mesh for the non-self-consistent bands, spin-polarised): 4.3 min on 4 vCPUs (Intel Xeon).", "Together these used 19 vCPU-minutes."]}}